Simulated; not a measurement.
{"formula": "Ba2GdMoO6", "space_group": "C2/m", "property": "surface energy and band edges", "of": {"face": "(1 1 0)", "termination": "half a plane of Gd, with BaO2 at 1.23 Å beneath it as cut"}, "method": {"name": "r²SCAN+U (U = 2.7 eV on Mo) on a slab", "program": "dft"}, "notes": ["The cut leaves half of one plane on each side, and a face that ends in a whole plane can have very different values.", "The cut breaks 19.3 Ba–O (2.85 to 3.19 Å) and 9.7 Gd–O (2.26 to 2.29 Å) bonds per nm², for the two new faces together.", "In the slab, the orbitals that have a U started from the crystal's own filling. The free atoms were slightly shaken. The outer ions' other fillings weren't searched, and one may lie lower.", "The remaining notes are on the crystal's structure and ground state.", "The gap in r²SCAN+U may be too narrow, but a U on Mo or W can also open a gap in a crystal that is really a metal.", "r²SCAN+U can choose the wrong magnetic order, or give one to a crystal that really has none."], "caution": "Some of these results are doubtful; see the notes after them.", "structure": {"cell": {"a": 8.336, "b": 8.566, "c": 5.948, "beta": 134.45}, "sites": [["Ba", "4g", 0, 0.2516, 0], ["Gd", "2c", 0, 0, 0.5], ["Mo", "2d", 0, 0.5, 0.5], ["O", "4h", 0, 0.2642, 0.5], ["O", "4i", 0.2419, 0, 0.438], ["O", "4i", 0.2963, 0, 0.0289]], "relaxed_in": "r²SCAN+U (U = 2.7 eV on Mo)", "starting_structure": "a calculated one from the Materials Project", "slab": {"atoms": 60, "thickness_A": 14.7, "surface_cell": {"a": 5.95, "b": 10.43, "gamma": 90.6}}}, "values": {"surface_energy_J_per_m2": null, "ionisation_energy_eV": null, "electron_affinity_eV": null}, "ground_state": {"method": "r²SCAN+U", "program": "dft", "energy_above_hull_meV_per_atom": 0, "magnetic_order": "antiferromagnetic"}, "notes_on_the_results": {"notes": ["Those differ slightly, which adds to the error of any difference between the runs, and can by itself fail a check.", "The slab, or the cell that it's set against, may not have kept the crystal's state of spins and orbitals, since the slab has under a quarter of that cell's gap. So its figures are unreliable, and none is given as a value.", "The slab is bare and stoichiometric. A learned potential (PET-OMat, with Tb for Gd) chose its cut and starting positions, from which r²SCAN+U relaxed it.", "The remaining notes are on the crystal's structure and ground state.", "The crystal's relaxation began in space group P-1 with 10 atoms in the primitive cell, and ended within 0.03 Å of the higher symmetry of space group C2/m."], "on_the_method": {"known_error": "None applies, since it gives no value."}}, "run_times": {"this_property": ["The learned potential PET-OMat, first guess at the structure, which DFT may not use (20 atoms): 8 s on 4 vCPUs (AMD EPYC).", "The learned potential PET-OMat, screening and relaxations of candidate slabs, 4 runs: from 58 s (at most 96 atoms, 1 face) to 4.9 min (at most 96 atoms, 11 faces) on 16 vCPUs, summing to 12 min.", "r²SCAN+U single point, 14 runs (spin-polarised): from 11 s (20 atoms, 128 k-points) to 16 min (60 atoms, 60 k-points, cell with vacuum) on 16 vCPUs, summing to 51 min.", "r²SCAN+U single point (100 atoms, 60 k-points, spin-polarised, cell with vacuum): 28 min on 32 vCPUs (Intel Xeon).", "r²SCAN+U relaxation in a fixed cell, 8 runs (spin-polarised): from 47 s (20 atoms, 100 k-points, 6 steps) to 10 min (40 atoms, 16 k-points, cell with vacuum, 12 steps) on 16 vCPUs, summing to 40 min.", "r²SCAN+U single point with band energies, 4 runs (spin-polarised): from 10 s (20 atoms, 24 k-points, bands at 1 k-point) to 5.2 min (60 atoms, 25 k-points, bands at 38 k-points, cell with vacuum) on 16 vCPUs, summing to 11 min.", "HSE06 single point with band energies, 2 runs (20 atoms, 24 k-points, bands at 4 k-points, spin-polarised): 50 to 68 s each on 16 vCPUs (Intel Xeon).", "PBEsol+U single point, 2 runs (20 atoms, 8 k-points, spin-polarised): 9 to 11 s each on 4 vCPUs (AMD EPYC).", "PBEsol+U search for the lowest filling of the orbitals (20 atoms, 8 k-points, spin-polarised, light settings): 2.2 min on 4 vCPUs (AMD EPYC).", "HSE06 single point (40 atoms, 9 k-points, spin-polarised, cell with vacuum): 23 min on 16 vCPUs (AMD EPYC).", "r²SCAN+U relaxation in a fixed cell (60 atoms, 12 k-points, spin-polarised, cell with vacuum, 19 steps): 2.5 h on 16 vCPUs (Intel Xeon).", "HSE06 single point, unfinished (60 atoms, 4 k-points, spin-polarised, cell with vacuum): 10 h on 16 vCPUs (Intel Xeon).", "Together these used 252 vCPU-hours.", "These runs were for 4 cuts of its faces together."]}}